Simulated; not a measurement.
{"formula": "Ti5CoAs2", "space_group": "I4/mcm", "property": "magnetic ground state among collinear orders", "method": {"name": "r²SCAN", "program": "dft", "known_error": "On metals of V to Ni other than oxides and halides in our tests, it told rightly whether a magnet has a net moment or is an antiferromagnet in 82 of 96, made strong magnets' net moments 14% too large on average, and gave moments to 13 of 22 that have no magnetic order. Its competing phases and elements may have used any of our builds. Put on one zero, their energies agreed within 0.13 meV per atom in nine of ten, but about one magnetic run in fifty ended in another state."}, "notes": ["The moments are spins alone, and a site's is that within a sphere whose radius is about 0.4 of its atom's shortest bond.", "A label such as Ti2 counts that element's sites, in the structure's order.", "The polarisation is averaged over about 0.1 eV.", "Moments that are too large can reverse the polarisation's sign, as they do in iron.", "r²SCAN puts the magnetic metals Cr, Fe and Co too low in energy beside many of their compounds, so one that has been made can seem unstable, most of all where that element is among its competing phases.", "In our tests r²SCAN made most magnetic metals' net moments too large, a few by over half. A weak moment can be several times too large, and even a large one may not be real."], "caution": "Some of these results are doubtful; see the notes after them.", "values": {"magnetic_order": "ferromagnetic", "kind_of_order_is_decided_in_this_method": true, "net_moment_μB_per_formula_unit": 1.77, "magnetisation_T": 0.17, "site_moments_μB": {"Ti2": 0.2, "Co": 0.68}, "spin_polarisation_at_fermi_level_percent": 7, "list_of_orders": [{"order": "parallel spins", "energy_meV_per_magnetic_atom": 0}, {"order": "spins opposed in none of the Co–Co pairs at 2.52 Å and 1/4 at 6.96 Å", "energy_meV_per_magnetic_atom": 9.3}, {"order": "spins opposed in none of the Co–Co pairs at 2.52 Å and half at 6.96 Å", "energy_meV_per_magnetic_atom": 20}, {"order": "spins opposed in half of the Co–Co pairs at 2.52 Å and half at 6.96 Å", "energy_meV_per_magnetic_atom": 29}, {"order": "spins opposed in all of the Co–Co pairs at 2.52 Å and half at 6.96 Å", "energy_meV_per_magnetic_atom": 39}]}, "structure": {"cell": {"a": 9.84, "c": 5.044}, "sites": [["Ti", "4b", 0, 0.5, 0.25], ["Ti", "16k", 0.0764, 0.2109, 0], ["Co", "4a", 0, 0, 0.25], ["As", "8h", 0.1609, 0.6609, 0]], "relaxed_in": "r²SCAN", "starting_structure": "a calculated one, made by putting other elements into a structure from the Materials Project or the Crystallography Open Database and relaxing it with the learned potential PET-OMat"}, "ground_state": {"method": "r²SCAN", "program": "dft", "energy_above_hull_meV_per_atom": 68}, "notes_on_the_results": {"notes": ["By their coarse meshes of k-points, the list's energies can be several meV off.", "This is the lowest state found from nine collinear starts. The list's distances and energies, per Co, are from rougher runs with fewer k-points, on the structure relaxed from parallel spins. With the two compared states relaxed and with the full k-points, the best other state of short period (spins opposed in none of the pairs at 2.52 Å and half at 6.96 Å) lies 19.0 meV per Co higher. An order that turns over less often, as with two layers up and two down, or unevenly, as with one spin in four, lies closer to parallel spins, at +8.0 meV per Co with the full k-points, but isn't counted as the best other state. The list leaves out further states, from +36 up."]}}